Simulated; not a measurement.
{"fragment": "SiH3SiHSiH2", "formula": "Si3H6", "face": "CoSi₂(110)", "about": "Part of a network of reactions for the thermal atomic layer deposition of CoSi2 on itself. The slab was cut from the crystal at rev-vdW-DF2's lattice (a = 5.349 Å), and is 7.6 Å thick, with its lowest 60% of atoms held and Co and Si outermost. In rev-vdW-DF2 its surface energy is 16% above that of the lowest face that was tried, (111), at chemical potentials midway between those of the film's equilibria with its two neighbouring solids. In rev-vdW-DF2's tests of this slab with Cl, CO and an adatom, a finer k-mesh than the energies' moved an energy of adsorption by up to 0.03 eV (1.8%), a wider cell (where the site was the same) by 0.02 eV (1.3%), and more held layers by 0.03 eV (1.8%), where the percentages are of those energies' mean size.", "method": "Plane-wave PAW DFT. rev-vdW-DF2 made the structures and vibrations, from starts that learned potentials proposed, and r²SCAN+rVV10, optB88-vdW and RPBE are single points on those structures. optB88-vdW is close kin to rev-vdW-DF2, so their agreement shows little, and RPBE has no dispersion, so it binds large fragments too weakly. A star marks what is adsorbed. Each fragment is alone in its cell on a clean face, where a film that grows is crowded and rough. Energies are electronic, with no zero-point energy unless they say so. The slab is Co30Si60, with its lowest 54 atoms held, in a cell of 1.21 nm² by 25 Å, with a dipole correction. Its k-mesh is 2×2 shifted for structures and 3×3 shifted for energies, which are extrapolated from a Gaussian smearing of 0.2 eV. Each energy had a search for lower electronic states. rev-vdW-DF2's also tested for a magnet, and the other methods have spin only where it found one. Free molecules and solids were relaxed in rev-vdW-DF2 too, in cells and meshes of their own, and each method has one cutoff for them and the slab. Atoms count as bonded within 1.22 times the sum of their covalent radii plus 0.1 Å, and hollows of different stacking aren't told apart. Wavenumbers are with the slab held still, so by the reduced mass the stretch of a bond to one of its atoms is too low, by up to about half where that atom is much the lighter.", "search": "The learned potential PET-MAD relaxed 112 starts, which were made by docking it at random sites. It then tried 64 changes to the lowest. Another learned potential relaxed 144 more starts. DFT relaxed 5 of the proposed structures.", "known_errors": ["Against 9 binding energies of H, O and small molecules on Ru, Rh and Ir, derived from measurements, the mean absolute error was 0.33 eV (29% of the mean size) in rev-vdW-DF2, 0.49 (43%) in r²SCAN+rVV10, 0.33 (29%) in optB88-vdW and 0.29 (25%) in RPBE. In rev-vdW-DF2, all of them were too strong. RPBE's error is mostly that of NH₃ and two alkanes, which it binds too weakly or not at all. In rev-vdW-DF2, 7 differences between them of over 0.2 eV (0.61 on average) were 25% off, and 100% had the right sign. So rev-vdW-DF2 missed our pass mark (0.2 eV and 25%, with differences under 50% off and 85% right in sign). Trends between faces are barely tested. No measured case had a halogen, a precursor or a large ligand, or was on Mo or a compound.", "A random 75 early fragments were searched again, about three times as hard and from another seed. In rev-vdW-DF2 that found a state over 0.1 eV lower (3% of a mean formation energy) in 6 of them, by at most 0.8 eV. The larger ones among them had had about 50 to 65 starts on PET-MAD, where later ones have 112."], "first_starts_that_became_something_else_on_PET-MAD": {"SiH2SiHSiH2* + H*": 27, "SiH2SiH* + SiH2* + H*": 13, "SiH3SiH* + SiH2*": 10, "SiH3SiHSiH* + H*": 7, "others": 19}, "formation_energy_eV": {"reaction": "3 SiH4(g) → SiH3SiHSiH2* + 3 H2(g)", "rev-vdW-DF2": -1.72, "r²SCAN+rVV10": -1.97, "optB88-vdW": -1.51, "RPBE": -0.74, "range": "1.23 eV, 83% of their mean size (0.46 eV without RPBE)", "signs": "agree"}, "in_rev-vdW-DF2": {"bonded": "Si to 1 Co and 1 Si (×2); H to 1 Co", "bonds_to_the_slab_Å": {"Si1–Si(s)": [2.34], "Si1–Co(s)": [2.37], "H2–Co(s)": [1.61], "Si4–Co(s)": [2.42], "Si4–Si(s)": [2.55]}, "own_bonds_Å": {"Si1–H2": 1.71, "Si1–H3": 1.5, "Si1–Si4": 2.37, "Si4–H5": 1.51, "Si4–Si6": 2.38, "Si6–H7": 1.5, "Si6–H8": 1.49, "Si6–H9": 1.5}, "bader_charge_e": 0.02, "bader_charges_e": {"Si1": 1.0, "H2": -0.46, "H3": -0.62, "Si4": 0.68, "H5": -0.62, "Si6": 1.97, "H7": -0.64, "H8": -0.64, "H9": -0.65}, "work_function_eV": {"clean": 5.09, "with_it": 4.91}, "d_band_centre_of_the_bonded_atoms_when_clean_eV": -1.17, "largest_move_of_a_slab_atom_Å": 0.19, "wavenumbers_cm-1": "45 77 93 145 164 183 212 297 380 412 457 459 486 497 599 649 674 823 892 908 1069 1527 2028 2095 2109 2127 2158", "poses_and_their_eV_above_it_on_the_structures_mesh": [["Si to 1 Co and 2 Si; H to 1 Si; Si to 1 Co and 1 Si; H to 1 Co", 0.0], ["Si to 1 Co and 1 Si (×2); H to 1 Co", 0.0], ["Si to 1 Co and 1 Si (×2); H to 1 Co", 0.08]], "structure_Å": "Si1 0.00 0.00 1.84; H2 -1.11 -1.30 1.76; H3 -0.62 0.55 3.09; Si4 2.36 -0.19 1.98; H5 2.74 -1.36 2.85; Si6 3.12 1.61 3.35; H7 2.69 1.32 4.75; H8 4.61 1.73 3.33; H9 2.51 2.89 2.89; Co(s) -1.24 -1.13 0.16; Si(s) -0.67 1.26 -0.01; Co(s) 3.62 0.67 0.11; Si(s) 3.08 -1.61 -0.01"}, "doubts": ["Some of these results are doubtful; see the notes after them."], "notes_on_the_results": {"doubts": ["In DFT 2 of its 5 starts didn't stay whole, and the lowest of those became SiH2SiHSiH2* + H*, so this minimum may be a high and short-lived one, whose energy is no guide to how strongly the face binds it."]}, "run_times": ["a search for a fragment's poses with the learned potential PET-MAD (99 atoms): 1,563 s on 16 vCPUs (Intel Xeon).", "relaxations with a learned potential, and not DFT (99 atoms): 28 s on one shared H100.", "rev-vdW-DF2 relaxation of a slab, 6 runs (90 to 99 atoms): 25 to 307 s each on 16 vCPUs (AMD EPYC, Intel Xeon).", "rev-vdW-DF2 single point on a slab, with a search for lower electronic states, 4 runs (90 to 99 atoms): 59 to 476 s each on 16 vCPUs (AMD EPYC, Intel Xeon).", "r²SCAN+rVV10 single point on a slab, with a search for lower electronic states, 2 runs (90 to 99 atoms): 132 to 182 s each on 16 vCPUs (AMD EPYC).", "optB88-vdW single point on a slab, with a search for lower electronic states, 2 runs (90 to 99 atoms): 52 to 154 s each on 16 vCPUs (AMD EPYC, Intel Xeon).", "RPBE single point on a slab, with a search for lower electronic states, 2 runs (90 to 99 atoms): 37 to 38 s each on 16 vCPUs (AMD EPYC).", "rev-vdW-DF2 force constants of an adsorbate by finite differences in the DFT code, 2 runs (99 atoms): 907 to 1,100 s each on 16 vCPUs (Intel Xeon)."]}